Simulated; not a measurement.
{"formula": "Rb2WCl6", "space_group": "C2/m", "property": "electronic permittivity and Born charges", "method": {"name": "HSE06 perturbation theory, with the ions held, on the structure from r²SCAN+U+rVV10 (U = 3 eV on W), in its magnetic order", "program": "dft", "known_error": "In our tests of HSE06 on 15 magnetic insulators, beside four in which it gave no value or didn't finish, the electronic permittivity was typically 6% from the measured one, and no crystal's mean error was much over 10%, except in two compounds of Eu, whose values were 20 and 51% too high, but no tested crystal had a moment on a 4d or 5d metal."}, "notes": ["The indices and the reflectance, at normal incidence, hold well below the gap and above the vibrations, and the polarisability is by Clausius and Mossotti's relation. A single permittivity is a mean over directions, and the single index and the reflectance follow from the mean electronic permittivity. The principal indices are listed lowest first, and the birefringence is their spread.", "Tensors have x along a and y in the plane of a and b, and a Born tensor is that of the atom at its site's listed position, with a row for each direction of the field. An element's sites are numbered in the structure's order.", "The structure's stability wasn't tested in HSE06.", "The values leave out spin–orbit coupling.", "The remaining notes are on the crystal's structure and ground state.", "The magnetic orders were compared without spin–orbit coupling, which is strong on W, and can change which is lowest.", "r²SCAN+U+rVV10 can choose the wrong magnetic order, or give one to a crystal that really has none.", "With a U, an order of the d orbitals can distort a crystal far more than it really does."], "caution": "Some of these results are doubtful; see the notes after them.", "values": {"electronic_permittivity": 3.04, "refractive_index": 1.74, "principal_refractive_indices": [1.734, 1.749, 1.751], "birefringence": 0.017, "reflectance_below_the_gap": 0.074, "electronic_polarisability_Å3_per_formula_unit": 23.7, "electronic_permittivity_tensor": [[3.04, 0, -0.03], [0, 3.06, 0], [-0.03, 0, 3.03]], "born_charges_e": [{"site": "Rb", "mean": 1.27, "tensor": [[1.28, 0, 0], [0, 1.28, 0], [0, 0, 1.26]]}, {"site": "W", "mean": 3.67, "tensor": [[3.5, 0, -0.18], [0, 3.79, 0], [-0.17, 0, 3.73]]}, {"site": "Cl1", "mean": -1.02, "tensor": [[-1.44, 0, -0.47], [0, -0.62, 0], [-0.5, 0, -1.0]]}, {"site": "Cl2", "mean": -1.04, "tensor": [[-0.79, 0.38, 0.28], [0.39, -1.28, -0.42], [0.3, -0.45, -1.06]]}]}, "structure": {"cell": {"a": 12.179, "b": 6.978, "c": 6.996, "beta": 124.64}, "sites": [["Rb", "4i", 0.2501, 0, 0.7505], ["W", "2a", 0, 0, 0], ["Cl", "4i", 0.2401, 0, 0.2405], ["Cl", "8j", 0.0001, 0.242, 0.2423]], "relaxed_in": "r²SCAN+U+rVV10 (U = 3 eV on W)", "starting_structure": "a measured one from the Crystallography Open Database"}, "ground_state": {"method": "r²SCAN+U+rVV10", "program": "dft", "energy_above_hull_meV_per_atom": 0, "magnetic_order": "antiferromagnetic"}, "notes_on_the_results": {"notes": ["Those differ slightly, which adds to the error of any difference between the runs, and can by itself fail a check.", "The field's k-mesh was a little too coarse. So HSE06's response is corrected by half of the change that PBEsol+U shows from that mesh to a converged one, since HSE06's electronic permittivity changed by about that share in our tests. Uncorrected, the mean electronic permittivity is 3.03.", "The remaining notes are on the crystal's structure and ground state.", "The crystal's structure is within 0.1 Å of space group Fm-3m.", "The crystal's relaxation began in space group Fm-3m with 9 atoms in the primitive cell, and didn't keep that symmetry.", "The spins lie 7.0 Å or more apart and hardly couple, so they would be paramagnetic at all but the lowest temperatures.", "The gap in r²SCAN+U+rVV10 may be too narrow, but a U on Mo or W can also open a gap in a crystal that is really a metal."]}, "run_times": {"this_property": ["HSE06 single point (18 atoms, 8 k-points, spin-polarised): 5.1 min on 16 vCPUs (AMD EPYC).", "HSE06 DFPT permittivity and Born charges with their ground state (18 atoms, 8 k-points, spin-polarised): 17 min on 32 vCPUs (AMD EPYC).", "PBEsol+U single point, 4 runs (18 atoms, spin-polarised): from 10 s (12 k-points, light settings) to 19 s (24 k-points) on 4 vCPUs (AMD EPYC), summing to 53 s.", "PBEsol+U single point (18 atoms, 90 k-points, spin-polarised): 12 s on 16 vCPUs (AMD EPYC).", "PBEsol+U search for the lowest filling of the orbitals, 2 runs (18 atoms, 8 k-points, spin-polarised, light settings): 7 s to 2.5 min each on 4 vCPUs (AMD EPYC).", "PBEsol+U single point with band energies, 2 runs (18 atoms, 90 k-points, spin-polarised): 15 s (bands at 27 k-points) and 22 s (bands at 63 k-points) on 16 vCPUs (AMD EPYC).", "PBEsol+U DFPT permittivity and Born charges with their ground state (18 atoms, 8 k-points, spin-polarised): 58 s on 16 vCPUs (AMD EPYC).", "PBEsol+U DFPT permittivity and Born charges with their ground state (18 atoms, 36 k-points, further k-points of its own for the field's response, spin-polarised): 84 s on 16 vCPUs (AMD EPYC).", "Together these used 12 vCPU-hours."]}}